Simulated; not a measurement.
{"formula": "LiGaSe2", "space_group": "Pna2_1", "property": "the gap in a hybrid whose share of exact exchange follows the crystal's screening", "method": {"name": "a dielectric-dependent hybrid, starting from the crystal as relaxed in r²SCAN", "program": "dft", "run_in": "DD-r²SCANH with spin–orbit coupling", "in_general": "DD-r²SCANH is r²SCAN with a share 1/ε∞ of exact exchange at every range. Elements beyond Ni bring spin–orbit coupling, except beside some lanthanides. Zero-point motion, narrowing wide gaps by up to 1 eV, is omitted. Allowing for both, over 39 solids (Riemelmoser et al., 2026, Nat. Commun. 17, 8323) its mean error was 0.1 eV for gaps under 4.5 eV and 0.4 above. HSE06 rivals it only below 2 eV. The DFT code gives the permittivity and the levels, and our own scripts find the band edges among them.", "caveats": ["This hybrid has no fitted number, but its authors chose r²SCAN as its base by agreement with measured band gaps, and this crystal may have been among those compared."]}, "notes": ["The DFT code calculated the crystal as relaxed in r²SCAN, with no atom moved, in the dielectric-dependent hybrid DD-r²SCANH, which here is r²SCAN with 19.0% exact exchange at every range."], "values": {"band_gap_by_DD-r²SCANH_in_eV": 3.7, "excess_of_the_least_direct_gap_over_the_band_gap_by_DD-r²SCANH_in_eV": 0, "electronic_permittivity_by_r²SCAN": 5.28}, "structure": {"cell": {"a": 6.878, "b": 8.278, "c": 6.591}, "sites": [["Li", "4a", 0.0875, 0.1218, 0], ["Ga", "4a", 0.0729, 0.626, 0.0032], ["Se", "4a", 0.0662, 0.6184, 0.3704], ["Se", "4a", 0.0937, 0.1346, 0.3871]], "relaxed_in": "r²SCAN", "starting_structure": "a measured one from the Crystallography Open Database"}, "notes_on_the_results": {"notes": ["That share is the inverse of the electronic permittivity, which by perturbation theory in r²SCAN is 5.28, the mean of the principal values 5.10, 5.36 and 5.37.", "Band gap in DD-r²SCANH, with spin–orbit coupling: 3.70 eV, direct, at Γ. Without the coupling the band gap is 3.81 eV. The change that the coupling makes was found on a coarser k-mesh."]}, "run_times": {"this_calculation": ["r²SCAN DFPT permittivity and Born charges with their ground state (16 atoms, 48 k-points, further k-points of its own for the field's response): 26 s on 16 vCPUs (AMD EPYC).", "r²SCAN-based global hybrid single point with band energies, 2 runs (16 atoms, bands at 5 k-points): 88 s (12 k-points) and 2.5 min (36 k-points) on 16 vCPUs.", "r²SCAN+SOC single point with band energies (16 atoms, 3×3×3 k-mesh, with a search for the band edges over many further k-points): 14 s on 16 vCPUs (AMD EPYC).", "r²SCAN-based global hybrid+SOC single point (16 atoms, 12 k-points): 3.9 min on 16 vCPUs (AMD EPYC).", "Together these used 2.3 vCPU-hours."]}}